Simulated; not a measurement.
{"formula": "YPd7", "space_group": "Fm-3m", "property": "Bader charges", "method": {"name": "r²SCAN, with Bader's analysis of the density", "program": "our DFT code", "known_error": "In our tests on over 100 crystals, our DFT code's and VASP's mean charges of an element differed by 0.01 e in the median, and by about 0.3 e at most, in perchlorates, where our DFT code's match a calculation with all the electrons."}, "notes": ["Sites are numbered by element in the order of the structure's list, and are given only where an element's atoms differ by 0.05 e or more.", "A Bader charge is not an oxidation state: in a salt it's usually smaller, and in an alloy it also counts how the atoms share the space.", "Our own script averages the atoms' charges, and gives any maximum of the density on a bond between two like atoms of a non-metal or metalloid to those atoms.", "Electrons between the atoms, as in an electride, count as an atom's unless the density has a maximum there."], "structure": {"cell": {"a": 7.994}, "sites": [["Y", "4a", 0, 0, 0], ["Pd", "4b", 0.5, 0.5, 0.5], ["Pd", "24d", 0, 0.25, 0.25]], "relaxed_in": "r²SCAN", "starting_structure": "a calculated one from the Alexandria database"}, "values": {"mean_charges_e": {"Y": 1.73, "Pd": -0.25}, "charges_of_unlike_sites_e": {"Pd1": -0.04, "Pd2": -0.28}, "mean_basin_volumes_Å3": {"Y": 12.6, "Pd": 16.4}}, "ground_state": {"method": "r²SCAN", "program": "our DFT code", "energy_above_hull_meV_per_atom": 0, "magnetic_order": "none"}, "run_times": {"this_property": ["Our DFT code, r²SCAN single point with Bader charges (8 atoms, 9×9×9 k-mesh): 10 s on 4 vCPUs (AMD EPYC)."]}}